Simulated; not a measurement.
{"step": "Ru(CH2CHCH2)2(cod)* → Ru(CH2CHCH2)(CH2CHCH)(cod)* + H*", "covered_by": "NH*, 12 in the cell, or 7.5 a nm²", "abbreviations": {"cod": "1,5-cyclooctadiene, C8H12"}, "face": "Ru(0001)", "about": "Part of a network of reactions for the thermal atomic layer deposition of Ru on itself. The slab was cut from the crystal at rev-vdW-DF2's lattice (a = 2.711, c = 4.276 Å), and is 6.4 Å thick, with its lowest 50% of atoms held. In rev-vdW-DF2's tests of this slab with Cl, CO and an adatom, a finer k-mesh than the energies' moved an energy of adsorption by up to 0.01 eV (0.5%), a wider cell (where the site was the same) by 0.01 eV (0.6%), and more held layers by 0.07 eV (3.3%), where the percentages are of those energies' mean size.", "method": "Plane-wave PAW DFT in our DFT code. rev-vdW-DF2 made the structures and vibrations, from starts that learned potentials proposed, and r²SCAN+rVV10, optB88-vdW and RPBE are single points on those structures. optB88-vdW is close kin to rev-vdW-DF2, so their agreement shows little. RPBE has no dispersion, so it binds large fragments too weakly, to the slab and to each other. A star marks what is adsorbed. Energies are electronic, with no zero-point energy unless they say so. PET-MAD ran with D3 dispersion. The slab is Ru100, with its lowest 50 atoms held, in a cell of 1.59 nm² by 27.5 Å, with a dipole correction. Its k-mesh is 2×2 shifted for structures and 3×3 shifted for energies, which are extrapolated from a Gaussian smearing of 0.2 eV. Each energy had a search for lower electronic states. rev-vdW-DF2's also tested for a magnet, and the other methods have spin only where it found one. In a bond or a structure the slab's atoms are marked (s) and the layer's (l), and z is from the slab's highest atom under the layer alone. Atoms count as bonded within 1.22 times the sum of their covalent radii plus 0.1 Å, and hollows of different stacking aren't told apart. Wavenumbers are with the slab held still, so by the reduced mass the stretch of a bond to one of its atoms is too low, by up to about half where that atom is much the lighter. The layer is held still too, so the stretch of a heavy atom's bond to one of its light atoms can be several times too low. The layer's copies are spectators, and whatever the equation names is added to them. Every structure has that same count, which stay whole on the slab but are arranged anew, and its energy is taken against the layer alone, as its own search arranged it, which needn't be the lowest way. What is added can squeeze the spectators into the rest of a small cell, which can cost more than on a wide face at this coverage. Only a metal atom that is added, bare or in a complex, may bond to spectators, and not if one of its ligands is their like. Any other bond to one counts as another species, and so as another step. Whether such a layer would form, or last at a process's temperature, isn't tested here. Each reactant and product is at its lowest found, in a cell of its own with the whole layer. But Ru(CH2CHCH2)2(cod)* was sought by landing the free molecule, so a lower form may lie behind a barrier. A path may pass through such a form, and the values still count from the given one.", "the_layer_alone_in_rev-vdW-DF2": {"copies_by_their_bonds": {"N to 3 Ru": 12}}, "search": "The learned potential PET-MAD began 18 scans and 40 guesses with the bonds half made, tried tops in 64 further arrangements of the spectators, and refined the lowest. DFT tried 1 of its lowest paths, and a lower one may exist. Moves between sites, of the spectators too, are taken to be faster than the step.", "known_errors": ["Against 15 barriers of small molecules on Ru, Rh, Ir and NiAl, derived from measurements (three are those of functionals that match molecular beams, one of them RPBE), the mean absolute error was 0.41 eV (46% of the mean size) in rev-vdW-DF2, 0.50 (55%) in r²SCAN+rVV10, 0.35 (39%) in optB88-vdW and 0.16 (18%) in RPBE. On average rev-vdW-DF2 put the 7 from the gas 0.56 eV (77%) too low, the 5 splittings on the surface 0.29 eV (31%) too low and the 3 recombinations 0.28 eV (22%) too high. In rev-vdW-DF2, 29 differences between them of over 0.2 eV (0.87 on average) were 58% off, and 86% had the right sign. So rev-vdW-DF2 missed our pass mark (0.2 eV and 25%, with differences under 50% off and 85% right in sign). RPBE met it. Trends between faces are barely tested. No measured case had a halogen, a precursor or a large ligand, or was on Mo or a silicide.", "In all 26 whole reactions that were checked against tabulated enthalpies (of metal halides, carbonyls and RuO₄), all four methods put the way from the gaseous precursor to the film too far uphill, by a mean 1.6 to 1.9 eV a molecule (47% to 57% of the mean size). Their spread doesn't show this error, and how it's shared among the steps is unknown.", "That check is of clean faces. Among spectators only two values were checked, water's binding among O on Ru and CO's barrier to burning among O on Rh (with 0.44 of a layer, against the measured 0.5), and the mean absolute error was 0.18 eV (20% of the mean size) in rev-vdW-DF2, 0.33 (37%) in r²SCAN+rVV10, 0.18 (21%) in optB88-vdW and 0.27 (30%) in RPBE. These are too few for a pass.", "A lower arrangement may exist. A fragment that is no step's reactant has seldom had such a start.", "Of 161 random states and tops on covered faces, a search twice as long from another seed found one lower by over 0.1 eV for 29 (18%), by 1.12 eV at most, and only a higher one for 25. It found one for 1 of the 2 that had none.", "In 14 random cases with no spin in the narrower cells, VASP's r²SCAN+rVV10 gave the saddles' heights over their two ends within 0.008 eV of this program's on average (1.0% of their mean size), and 0.04 eV at worst."], "outcome": "The top is a saddle that was converged on DFT's forces, with a negative curvature along its mode. DFT relaxations from its two sides gave the structures before and after it. Those could stop at 0.05 eV/Å, so either may be a shelf and no true minimum.", "top_above_the_reactants_eV": {"covered": {"rev-vdW-DF2": 0.2, "r²SCAN+rVV10": 0.04, "optB88-vdW": 0.45, "RPBE": 1.17, "range": "1.13 eV, 243% of their mean size (0.41 eV without RPBE)"}, "clean": {"rev-vdW-DF2": 0.21, "r²SCAN+rVV10": 0.23, "optB88-vdW": 0.25, "RPBE": 0.24}}, "top_above_the_free_molecule_eV": {"covered": {"rev-vdW-DF2": -0.61, "r²SCAN+rVV10": -1.04, "optB88-vdW": -0.61, "RPBE": 1.65, "range": "2.69 eV, 275% of their mean size (0.43 eV without RPBE)", "signs": "differ, but only by RPBE's"}, "clean": {"rev-vdW-DF2": -1.26, "r²SCAN+rVV10": -1.66, "optB88-vdW": -1.2, "RPBE": 0.72}}, "rise_of_the_top_from_the_clean_face_eV": {"rev-vdW-DF2": 0.65, "r²SCAN+rVV10": 0.62, "optB88-vdW": 0.59, "RPBE": 0.93, "range": "0.34 eV, 49% of their mean size (0.06 eV without RPBE)", "signs": "agree"}, "rates": {"about": "By transition-state theory, at kT/h over the highest in free energy of the top and the two sides, with no tunnelling, diffusion or count of equivalent paths. Where two fragments meet, a constant is per site, and is to be multiplied by both coverages. The adsorbate's atoms vibrate harmonically on a rigid slab, with imaginary modes and those under 50 cm⁻¹ raised to that, which understates the entropy of what is loosely bound. They leave out the layer's own vibrations and the entropy of its arrangements. The products apart have no energy here, so no rise to them is counted.", "°C": [200, 300, 400], "forward": {"rev-vdW-DF2_zero_point_change_to_the_top_eV": -0.23, "rev-vdW-DF2_prefactor_over_the_top_at_300_°C_per_s": "1.7e+12", "log10_rate_constant_per_s": {"rev-vdW-DF2": [12.5, 12.5, 12.5], "r²SCAN+rVV10": [13.0, 13.1, 13.1], "optB88-vdW": [9.8, 10.3, 10.7], "RPBE": [2.2, 4.0, 5.3], "range": [10.8, 9.1, 7.8], "range_without_RPBE": [3.2, 2.8, 2.4]}}, "from_the_gas": {"about": "Of an ideal gas that is trapped at every collision, and then either leaves or takes this step, on 15 sites a nm². It assumes a free way to where the path begins, which may be a ready hole in the layer, so the real chance may be orders of magnitude lower.", "collisions_per_site_and_s_at_10_Pa": [4700.0, 4300.0, 4000.0], "log10_chance_per_collision_if_the_way_in_is_free": {"rev-vdW-DF2": [0.0, 0.0, 0.0], "r²SCAN+rVV10": [0.0, 0.0, 0.0], "optB88-vdW": [0.0, 0.0, 0.0], "RPBE": [-20.7, -17.8, -15.8], "range": [20.7, 17.8, 15.8], "range_without_RPBE": [0.0, 0.0, 0.0]}}}, "in_rev-vdW-DF2": {"apart": {"Ru(CH2CHCH2)2(cod)*": "no bond to the slab"}, "along_the_path": {"before": {"eV_against_the_top_on_the_structures_mesh": -0.2, "parting_C15–H16_Å": 1.17, "bonded": "C to 1 Ru; C to 3 Ru; H to 1 Ru"}, "top": {"eV_against_the_top_on_the_structures_mesh": 0.0, "parting_C15–H16_Å": 1.55, "bonded": "C to 1 Ru; C to 3 Ru; H to 1 Ru (×2)"}, "after": {"eV_against_the_top_on_the_structures_mesh": -0.63, "parting_C15–H16_Å": 2.64, "bonded": "C to 1 Ru; C to 3 Ru; H to 3 Ru"}}, "at_the_top": {"bonds_to_the_slab_Å": {"C13–Ru(s)": [2.45], "C15–Ru(s)": [2.08, 2.22, 2.31], "H16–Ru(s)": [1.67], "H17–Ru(s)": [2.01]}, "own_bonds_Å": {"Ru1–C2": 2.2, "Ru1–C5": 2.16, "C2–C5": 1.42, "Ru1–C7": 2.22, "C5–C7": 1.42, "Ru1–C10": 2.15, "Ru1–C13": 2.29, "C10–C13": 1.44, "C13–C15": 1.45, "C15–H17": 1.15, "Ru1–C18": 2.21, "Ru1–C20": 2.21, "C18–C20": 1.42, "C20–C22": 1.51, "C22–C25": 1.54, "Ru1–C28": 2.21, "C25–C28": 1.52, "Ru1–C30": 2.19, "C28–C30": 1.42, "C30–C32": 1.51, "C18–C35": 1.52, "C32–C35": 1.54}, "bader_charge_e": -0.43, "bader_charges_e": {"Ru1": 0.75, "C2": -0.1, "C5": -0.08, "C7": -0.14, "C10": -0.12, "C13": -0.14, "C15": -0.34, "C18": -0.11, "C20": -0.11, "C22": 0.04, "C25": 0.04, "C28": -0.14, "C30": -0.09, "C32": 0.06, "C35": 0.05}, "work_function_eV": {"the_layer_alone": 3.21, "with_it": 3.24}, "wavenumbers_cm-1": "784i 38 40 52 62 78 100 141 171 186 194 219 247 252 266 282 292 315 338 341 352 377 383 392 402 438 450 474 483 496 565 584 609 681 687 766 772 778 785 798 814 823 829 849 856 862 874 897 911 919 939 950 963 965 973 979 983 999 1005 1061 1070 1084 1139 1158 1174 1181 1193 1196 1198 1204 1219 1227 1271 1284 1306 1315 1347 1350 1355 1385 1388 1422 1430 1437 1443 1453 1461 1464 1478 1826 2487 2763 2867 2885 2927 2947 2952 2966 2978 2979 2985 2989 2996 2998 3018 3023 3024 3025 3052 3072 3099", "to_the_nearest_spectators_Å": ["H27–H(l) 2.16", "H27–H(l) 2.16", "H11–H(l) 2.26"], "structure_Å": "Ru1 0.00 0.00 4.17; C2 -0.62 -1.25 5.87; H3 0.18 -1.24 6.62; H4 -1.62 -1.09 6.28; C5 -0.49 -2.04 4.69; H6 -1.39 -2.42 4.19; C7 0.75 -2.08 4.02; H8 0.79 -2.51 3.01; H9 1.69 -2.14 4.58; C10 -1.99 0.04 3.35; H11 -2.39 1.05 3.26; H12 -2.71 -0.67 3.78; C13 -1.19 -0.47 2.27; H14 -1.09 -1.56 2.17; C15 -0.29 0.31 1.44; H16 1.16 -0.21 1.57; H17 -0.24 1.41 1.77; C18 1.85 0.35 5.33; H19 2.19 -0.61 5.73; C20 2.12 0.60 3.96; H21 2.65 -0.18 3.40; C22 2.24 1.98 3.38; H23 3.24 2.42 3.59; H24 2.22 1.89 2.27; C25 1.12 2.93 3.82; H26 1.42 3.53 4.70; H27 0.94 3.64 3.00; C28 -0.19 2.20 4.10; H29 -1.00 2.47 3.41; C30 -0.58 1.73 5.38; H31 -1.65 1.67 5.58; C32 0.27 1.87 6.62; H33 0.23 2.91 7.00; H34 -0.16 1.23 7.40; C35 1.74 1.44 6.38; H36 2.35 2.31 6.08; H37 2.17 1.09 7.33; Ru(s) -1.72 -0.37 -0.12; Ru(s) -0.40 1.98 -0.15; Ru(s) 0.95 -0.37 -0.08; H(l) 2.38 5.05 2.23; H(l) -0.41 5.12 2.20; H(l) -4.43 1.23 2.31"}}, "notes": ["Ru(CH2CHCH2)2(cod)* is bound differently on the clean face (C to 2 Ru; H to 1 Ru; C to 1 Ru), so the two faces' values are of unlike states.", "In RPBE the reactant lies above the free molecule at this structure, so barriers and rates from that state mean little there."], "doubts": ["The barrier to getting through the layer from the gas has no estimate here, and may be what limits this step.", "Some of these results are doubtful; see the notes after them."], "notes_on_the_results": {"doubts": ["On PET-MAD 13 of 112 starts of Ru(CH2CHCH2)2(cod)* on the clean face broke up, so it may split as it lands. Its state is only the lowest that stayed whole."]}, "run_times": ["a search for a fragment's layers with the learned potential PET-MAD (162 atoms): 2,599 s on 16 vCPUs (AMD EPYC).", "anneals by molecular dynamics, and relaxations with a learned potential, and not DFT (124 atoms): 93 s on one shared H100.", "relaxations with a learned potential, and not DFT (124 atoms): 1 s on one shared H100.", "rev-vdW-DF2 relaxation of a slab in our DFT code, 4 runs (124 atoms): 105 to 121 s each on 16 vCPUs (AMD EPYC).", "rev-vdW-DF2 single point on a slab in our DFT code, with a search for lower electronic states, 3 runs (124 atoms): 66 to 900 s each on 16 vCPUs (AMD EPYC).", "a search for a fragment's poses with the learned potential PET-MAD (137 atoms): 1,658 s on 16 vCPUs (Intel Xeon).", "a search for a step's saddles with the learned potential PET-MAD, 2 runs (137 to 161 atoms): 1,523 to 2,170 s each on 16 vCPUs (AMD EPYC, Intel Xeon).", "a search for a fragment's poses among spectators with the learned potential PET-MAD (161 atoms): 427 s on 16 vCPUs (Intel Xeon).", "rev-vdW-DF2 search for a saddle and its ends in our DFT code, with the learned potential PET-MAD choosing the steps (161 atoms): 2,102 s on 16 vCPUs (Intel Xeon).", "r²SCAN+rVV10 single point on a slab in our DFT code, with a search for lower electronic states, 2 runs (124 to 161 atoms): 358 to 396 s each on 16 vCPUs (AMD EPYC).", "optB88-vdW single point on a slab in our DFT code, with a search for lower electronic states, 2 runs (124 to 161 atoms): 111 to 198 s each on 16 vCPUs (AMD EPYC, Intel Xeon).", "RPBE single point on a slab in our DFT code, with a search for lower electronic states, 2 runs (124 to 161 atoms): 78 to 108 s each on 16 vCPUs (AMD EPYC).", "a run of our DFT code that needed more memory (161 atoms): 599 s on 16 vCPUs (AMD EPYC).", "rev-vdW-DF2 single point on a slab in our DFT code, with a search for lower electronic states (161 atoms): 494 s on 32 vCPUs (AMD EPYC).", "rev-vdW-DF2 force constants of an adsorbate by finite differences in our DFT code, 7 runs (161 atoms): 1,233 to 3,990 s each on 16 vCPUs (AMD EPYC, Intel Xeon)."]}